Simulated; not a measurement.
{"formula": "Sr3Ni2PuO9", "space_group": "P-3m1", "property": "magnetic ground state among collinear orders", "method": {"name": "r²SCAN+U (U = 2.4 eV on Ni and 1 eV on Pu)", "program": "dft", "known_error": "On oxides and halides with a U in our tests, it told rightly whether a magnet has a net moment or is an antiferromagnet in 158 of 184, missed measured ordered moments by 0.3 μB on average, and gave an order to 10 of 11 that really have none."}, "notes": ["The moments are spins alone, and a site's is that within a sphere whose radius is about 0.4 of its atom's shortest bond.", "A label such as O1 counts that element's sites, in the structure's order.", "The values with spin–orbit coupling rest on a further run, with no atom moved and the spins started along c. All the others leave it out. A small change in an actinide's spin doesn't show that the coupling matters little.", "The polarisation is averaged over about 0.1 eV.", "The moments on plutonium are the spins alone, without the orbital moment, which opposes the spin and is usually as large or larger. The real moments on plutonium, and their order, may be quite different, or they may vanish."], "caution": "Some of these results are doubtful; see the notes after them.", "structure": {"cell": {"a": 5.584, "c": 7.046}, "sites": [["Sr", "1a", 0, 0, 0], ["Sr", "2d", "1/3", "2/3", 0.2823], ["Ni", "2d", "1/3", "2/3", 0.8409], ["Pu", "1b", 0, 0, 0.5], ["O", "3e", 0.5, 0, 0], ["O", "6i", 0.1667, 0.8333, 0.6689]], "relaxed_in": "r²SCAN+U (U = 2.4 eV on Ni and 1 eV on Pu)", "starting_structure": "a calculated one from the Alexandria database"}, "values": {"magnetic_order": "ferromagnetic", "kind_of_order_is_decided_in_this_method": true, "net_moment_μB_per_formula_unit": 4.0, "magnetisation_T": 0.25, "site_moments_μB": {"Ni": 1.42, "Pu": 1.65, "O1": -0.14, "O2": -0.08}, "spin_polarisation_at_fermi_level_percent": 100, "whole_band_gap_of_the_insulating_spin_eV": 1.84, "with_spin_orbit": {"sizes_of_spin_moments_μB": {"Ni": 1.42, "Pu": 1.5}, "net_spin_moment_μB_per_formula_unit": 3.93}, "without_it_on_the_same_k_points": {"sizes_of_spin_moments_μB": {"Ni": 1.42, "Pu": 1.65}, "net_spin_moment_μB_per_formula_unit": 4.0}, "list_of_orders": [{"order": "parallel spins", "energy_meV_per_magnetic_atom": 0}, {"order": "spins opposed in 1/6 of the Ni–Ni pairs at 3.93 Å and 1/6 of the Ni–Pu pairs at 4.02 Å", "energy_meV_per_magnetic_atom": 40}, {"order": "spins opposed in none of the Ni–Ni pairs at 3.93 Å and half of the Ni–Pu pairs at 4.02 Å (1.3 μB on Pu)", "energy_meV_per_magnetic_atom": 73}, {"order": "Ni opposed to Pu (spins opposed in none of the Ni–Ni pairs at 3.93 Å and all of the Ni–Pu pairs at 4.02 Å) (0.8 μB on Pu)", "energy_meV_per_magnetic_atom": 128}, {"order": "spins opposed in all of the Ni–Ni pairs at 3.93 Å and all of the Ni–Pu pairs at 4.02 Å (0.9 μB on Pu)", "energy_meV_per_magnetic_atom": 354}]}, "ground_state": {"method": "r²SCAN+U", "program": "dft", "energy_above_hull_meV_per_atom": 43}, "notes_on_the_results": {"notes": ["By their coarse meshes of k-points, the list's energies can be several meV off.", "The pairs that O bridges at over 140° are Ni–O–Ni at 3.93 Å (180°); and Ni–O–Pu at 4.02 Å (179°).", "This is the lowest state found from 13 collinear starts. The list's distances and energies, per Ni or Pu atom, are from rougher runs with fewer k-points, on the structure relaxed from parallel spins. With the two compared states relaxed and with the full k-points, the best other state of short period (spins opposed in none of the Ni–Ni pairs at 3.93 Å and half of Ni–Pu at 4.02 Å) lies 67 meV per Ni or Pu atom higher. An order that turns over less often, as with two layers up and two down, or unevenly, as with one spin in four, lies closer to parallel spins, at +33 meV per Ni or Pu atom with the full k-points, but isn't counted as the best other state. The list leaves out further states, from +91 up.", "The Ni ions lie on a symmetry axis and, by a rough count from the net moment, may have their d level partly filled, and no run started from a Jahn–Teller distortion that alternates from ion to ion. So r²SCAN+U could have missed a gap that needs such a distortion, or an order of the orbitals or charges.", "The electrons with a U may settle in several states, and this is the lowest that a search found in this cell.", "It is a half-metal, with its gap in the minority spin.", "The crystal comes out as a metal with its U, which suits insulators: a U favours moments, and an order of charges or orbitals that would open a gap can be missed."]}}